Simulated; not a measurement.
{"formula": "Co5(P2O7)4", "space_group": "P-1", "property": "electric field gradients and quadrupole couplings", "method": {"name": "r²SCAN+U (U = 2.3 eV on Co)", "program": "dft", "known_error": "In our tests on 74 crystals, none a known magnet or with a U, 83 quadrupole couplings lay typically 10% from the measured ones, but small ones can be far off, and in four salts with nearly degenerate d orbitals Fe's Mössbauer splittings were mostly 1.6 to 3 times too large."}, "notes": ["The gradients are for atoms at rest. Vzz is the tensor's principal value of largest size. A coupling is the size of eQVzz/h, for the isotope's tabulated quadrupole moment Q (Stone, IAEA, INDC(NDS)-0833, 2021). A site's number counts its element's sites in the structure's order.", "The gradients are those of the magnetic state, whose order, uneven filling of the orbitals or slight distortion can give a site a gradient or an asymmetry that the structure's symmetry forbids. Where it makes a site's atoms differ, the largest is given. An NQR line leaves out the hyperfine field of that order, which would split it.", "The remaining notes are on the crystal's structure and ground state.", "In our tests on oxides, the gap in r²SCAN with a U missed measured ones by 0.5 eV on average, and was about as often too wide as too narrow.", "r²SCAN+U can choose the wrong magnetic order, or give one to a crystal that really has none."], "caution": "Some of these results are doubtful; see the notes after them.", "structure": {"cell": {"a": 6.512, "b": 8.095, "c": 10.098, "alpha": 71.89, "beta": 88.9, "gamma": 85.96}, "sites": [["Co", "1a", 0, 0, 0], ["Co", "2i", 0.1595, 0.3717, 0.9421], ["Co", "2i", 0.2223, 0.3854, 0.3828], ["P", "2i", 0.0253, 0.2465, 0.6834], ["P", "2i", 0.2211, 0.0559, 0.2541], ["P", "2i", 0.3051, 0.6795, 0.6998], ["P", "2i", 0.3357, 0.704, 0.9879], ["O", "2i", 0.0396, 0.9326, 0.3282], ["O", "2i", 0.0933, 0.2047, 0.8361], ["O", "2i", 0.1323, 0.5615, 0.7522], ["O", "2i", 0.131, 0.147, 0.1048], ["O", "2i", 0.1616, 0.6209, 0.3473], ["O", "2i", 0.169, 0.5704, 0.0315], ["O", "2i", 0.1956, 0.304, 0.5798], ["O", "2i", 0.2061, 0.1952, 0.3295], ["O", "2i", 0.2545, 0.879, 0.999], ["O", "2i", 0.2447, 0.8446, 0.5808], ["O", "2i", 0.3857, 0.7324, 0.8269], ["O", "2i", 0.4189, 0.9556, 0.2625], ["O", "2i", 0.4628, 0.3573, 0.9368], ["O", "2i", 0.4843, 0.5997, 0.6369]], "relaxed_in": "r²SCAN+U (U = 2.3 eV on Co)", "starting_structure": "a calculated one from the Materials Project"}, "values": {"sites": {"Co1": {"Vzz_1e21_V_per_m2": 11.6, "asymmetry": 0.19, "Vzz_axis": "towards a neighbouring O", "isotope": "59Co", "quadrupole_coupling_size_MHz": 118, "highest_NQR_line_MHz": 25.1}, "Co2": {"Vzz_1e21_V_per_m2": 11.6, "asymmetry": 0.9, "Vzz_axis": "at 22° to its shortest bond (to O)", "isotope": "59Co", "quadrupole_coupling_size_MHz": 118, "highest_NQR_line_MHz": 23.1}, "Co3": {"Vzz_1e21_V_per_m2": 8.76, "asymmetry": 0.62, "Vzz_axis": "at 20° to its shortest bond (to O)", "isotope": "59Co", "quadrupole_coupling_size_MHz": 88.9, "highest_NQR_line_MHz": 18.3}, "P1": {"Vzz_1e21_V_per_m2": 3.76, "asymmetry": 0.85}, "P2": {"Vzz_1e21_V_per_m2": -6.86, "asymmetry": 0.59}, "P3": {"Vzz_1e21_V_per_m2": 4.94, "asymmetry": 0.68}, "P4": {"Vzz_1e21_V_per_m2": 5.46, "asymmetry": 0.43}, "O1": {"Vzz_1e21_V_per_m2": 13.4, "asymmetry": 0.49, "isotope": "17O", "quadrupole_coupling_size_MHz": 8.29, "highest_NQR_line_MHz": 2.39}, "O2": {"Vzz_1e21_V_per_m2": 9.08, "asymmetry": 0.66, "isotope": "17O", "quadrupole_coupling_size_MHz": 5.62, "highest_NQR_line_MHz": 1.57}, "O3": {"Vzz_1e21_V_per_m2": 7.32, "asymmetry": 0.7, "isotope": "17O", "quadrupole_coupling_size_MHz": 4.53, "highest_NQR_line_MHz": 1.26}, "O4": {"Vzz_1e21_V_per_m2": 8.41, "asymmetry": 0.82, "isotope": "17O", "quadrupole_coupling_size_MHz": 5.21, "highest_NQR_line_MHz": 1.42}, "O5": {"Vzz_1e21_V_per_m2": 9.61, "asymmetry": 0.21, "isotope": "17O", "quadrupole_coupling_size_MHz": 5.95, "highest_NQR_line_MHz": 1.77}, "O6": {"Vzz_1e21_V_per_m2": 8.76, "asymmetry": 0.45, "isotope": "17O", "quadrupole_coupling_size_MHz": 5.42, "highest_NQR_line_MHz": 1.57}, "O7": {"Vzz_1e21_V_per_m2": 9.84, "asymmetry": 0.2, "isotope": "17O", "quadrupole_coupling_size_MHz": 6.09, "highest_NQR_line_MHz": 1.81}, "O8": {"Vzz_1e21_V_per_m2": 10.2, "asymmetry": 0.18, "isotope": "17O", "quadrupole_coupling_size_MHz": 6.33, "highest_NQR_line_MHz": 1.89}, "O9": {"Vzz_1e21_V_per_m2": 9.46, "asymmetry": 0.17, "isotope": "17O", "quadrupole_coupling_size_MHz": 5.86, "highest_NQR_line_MHz": 1.75}, "O10": {"Vzz_1e21_V_per_m2": -14.9, "asymmetry": 0.97, "isotope": "17O", "quadrupole_coupling_size_MHz": 9.2, "highest_NQR_line_MHz": 2.44}, "O11": {"Vzz_1e21_V_per_m2": 14.0, "asymmetry": 0.19, "isotope": "17O", "quadrupole_coupling_size_MHz": 8.69, "highest_NQR_line_MHz": 2.59}, "O12": {"Vzz_1e21_V_per_m2": 6.05, "asymmetry": 0.46, "isotope": "17O", "quadrupole_coupling_size_MHz": 3.75, "highest_NQR_line_MHz": 1.08}, "O13": {"Vzz_1e21_V_per_m2": 9.8, "asymmetry": 0.23, "isotope": "17O", "quadrupole_coupling_size_MHz": 6.07, "highest_NQR_line_MHz": 1.8}, "O14": {"Vzz_1e21_V_per_m2": -7.47, "asymmetry": 0.97, "isotope": "17O", "quadrupole_coupling_size_MHz": 4.62, "highest_NQR_line_MHz": 1.23}}}, "ground_state": {"method": "r²SCAN+U", "program": "dft", "energy_above_hull_meV_per_atom": 132, "magnetic_order": "antiferromagnetic", "kind_of_order_is_decided_in_this_method": false}, "notes_on_the_results": {"notes": ["By Löwdin's projections, Co1's d orbitals hold 6.83 electrons, and dxy + dx²−y² − (dxz + dyz)/2 − dz² is +0.67, with z along the axis of Vzz; Co2's d orbitals hold 7.01 electrons, and dxy + dx²−y² − (dxz + dyz)/2 − dz² is +0.37, with z along the axis of Vzz; Co3's d orbitals hold 6.85 electrons, and dxy + dx²−y² − (dxz + dyz)/2 − dz² is +0.57, with z along the axis of Vzz. These counts move charge from anions to cations, so they compare only between sites with like neighbours, and to about 0.03 electron. A positive imbalance makes Vzz more positive, but uneven p orbitals, which aren't counted, often outweigh it.", "Where the asymmetry is near 1, Vzz's sign and axis say little.", "The remaining notes are on the crystal's structure and ground state.", "Started from a learned potential's guess instead, DFT relaxes the crystal into another form, with space group P-1 and 13.27 Å³ per atom, which is 3 meV per atom lower.", "The electrons with a U may settle in several states, and this is the lowest that a search found in this cell."]}, "run_times": {"this_property": ["r²SCAN+U single point with electric field gradients (82 atoms, 100 k-points, spin-polarised): 16 min on 32 vCPUs (Intel Xeon).", "r²SCAN+U single point (82 atoms, 100 k-points, spin-polarised): 29 min on 32 vCPUs (Intel Xeon).", "Together these used 24 vCPU-hours."]}}